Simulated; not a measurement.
{"material": "amorphous Al₆₀Si₃₂B₈ oxynitride with 50% N", "family": "silicate glasses and oxynitrides", "design": {"base": "Al", "second": "B", "second_percent": 8, "third": "Si", "third_percent": 32, "fourth": null, "fourth_percent": 0, "nitrogen": 50}, "nominal_atomic_percent": {"Al": 25.77, "B": 3.44, "N": 28.52, "O": 28.52, "Si": 13.75}, "method": "One cell of this glass, which learned potentials quenched from the melt and DFT then relaxed. One cell's values scatter about the glass's. Springs kept the hot anions from pairing. So fast a quench leaves more disorder than a real glass has, and the composition may really crystallise or unmix. VASP then calculated the cells in r²SCAN+rVV10 at one k-point, without spin. A learned potential proposes how the ions follow a strain or a field, and directions in which it slides are pinned. That can leave one cell's modulus a fifth too high. The moduli are Voigt's averages, an upper bound. Neighbours are counted within 1.32 times the cation's usual distance to its three nearest anions, and their means are over the cations. The mean bond length averages each kind of bond's median. The formation energy is from the elements' crystals and molecules, with no correction. The electrons' responses are plain r²SCAN's. The spectrum is of independent electrons on a finer mesh, with the empty bands raised by HSE06's shift. Tauc's line is fitted where α is 30,000 to 200,000 per cm, and no gap is given where it ends well below the cells' lowest transitions. The index is at 633 nm, from ε∞ in a finite field, with that spectrum's dispersion.", "check_against_measurements": {"summary": "Against measurements on dense films and bulk glasses of oxides and oxynitrides, this method's mean error, and its root-mean-square error in a change, were: density 1% low and 5% (45 cases); Young's modulus 18% low and 21% (29 cases); index 1% high and 3% (34 cases); dielectric constant κ 3% low and 37% (76 cases); Tauc gap 13% low and 23% (31 cases, and 1 with no value). Over amorphous materials of all sorts, they were 1% high and 2% for 50 bond lengths, and 1% high and 13% for 53 coordination numbers. No formation energy or thermal conductivity was compared.", "properties": {"density": {"bar": "met", "least_change_taken_as_resolved": "12%"}, "Young's modulus": {"bar": "missed, with an error in a change of 21% (23% among films), against a bar of 11% and 64% for predicting no change", "least_change_taken_as_resolved": "26%"}, "refractive index": {"bar": "missed, with an error in a change of 4.1% among films, against a bar of 3.5% and 19% for predicting no change", "least_change_taken_as_resolved": "7%"}, "dielectric constant κ": {"bar": "missed, with an error in a change of 37% (45% among films), against a bar of 15% and 90% for predicting no change", "least_change_taken_as_resolved": "57%"}, "Tauc gap": {"bar": "missed, with an error in a change of 23%, against a bar of 9% and 39% for predicting no change", "least_change_taken_as_resolved": "26%"}, "mean bond length": {"bar": "missed, with an error in a change of 2.7% among films, against a bar of 2% and 22% for predicting no change", "least_change_taken_as_resolved": "4%"}, "mean coordination number": {"bar": "missed, with an error in a change of 13% (15% among films), against a bar of 10% and 69% for predicting no change", "least_change_taken_as_resolved": "17%"}}}, "caution": "Some of these results are doubtful; see the notes after them.", "atoms_in_the_cell": {"Al": 25, "B": 3, "N": 28, "O": 28, "Si": 14}, "density_g_per_cm3": 3.005, "youngs_modulus_gpa": 196.701, "mean_coordination": 4.238, "mean_bond_length_angstrom": 1.787, "formation_energy_ev_per_atom": -2.091, "static_dielectric_constant": 8.313, "refractive_index": 1.85, "tauc_gap_ev": 4.805, "bulk_modulus_gpa": 143.048, "shear_modulus_gpa": 77.391, "electronic_dielectric_constant": 3.344, "hse06_gap_between_levels_at_gamma_ev": 4.314, "failures": [], "structure_from_the_learned_potential": {"cubic_cell_side_angstrom": 10.234, "positions_angstrom": {"Al": [[10.161, 7.026, 6.34], [3.71, 7.564, 9.609], [6.362, 1.977, 5.036], [0.63, 6.46, 3.232], [7.432, 3.79, 2.962], [3.851, 0.358, 8.359], [2.218, 5.5, 7.824], [7.435, 6.756, 2.461], [8.15, 1.081, 2.719], [4.791, 6.684, 6.408], [1.764, 0.003, 0.208], [9.346, 1.357, 5.839], [9.663, 9.209, 8.06], [0.196, 3.36, 2.94], [5.321, 8.575, 3.826], [8.496, 5.991, 8.354], [3.981, 4.128, 6.134], [7.516, 9.266, 4.845], [9.755, 8.222, 0.843], [3.349, 1.85, 5.343], [8.288, 4.279, 5.982], [6.92, 0.963, 7.917], [3.556, 3.629, 9.199], [5.997, 8.214, 8.309], [1.837, 5.64, 0.357]], "B": [[5.881, 4.69, 4.298], [6.792, 7.396, 0.174], [7.705, 7.284, 6.239]], "N": [[2.395, 3.327, 5.731], [1.521, 8.108, 6.309], [6.9, 2.312, 9.24], [0.423, 6.578, 1.263], [6.465, 1.738, 3.163], [3.624, 1.319, 3.618], [0.186, 0.21, 6.851], [5.088, 1.061, 0.899], [8.895, 0.159, 4.268], [5.669, 4.746, 2.886], [8.566, 5.303, 2.519], [4.192, 8.164, 5.316], [5.862, 10.145, 4.978], [8.498, 6.128, 6.282], [5.633, 8.364, 10.15], [0.079, 9.615, 9.867], [8.749, 4.902, 9.883], [3.145, 0.285, 6.497], [3.339, 9.469, 9.78], [9.729, 3.137, 5.595], [6.992, 3.864, 4.765], [9.576, 2.286, 9.511], [0.62, 4.002, 1.26], [4.819, 3.844, 0.326], [5.486, 9.947, 7.669], [6.971, 7.818, 3.838], [1.808, 4.207, 9.236], [4.78, 9.413, 2.378]], "O": [[7.592, 1.517, 6.37], [0.785, 5.36, 6.643], [6.393, 7.38, 6.643], [4.249, 2.017, 8.848], [1.838, 1.735, 10.179], [4.471, 7.318, 8.041], [2.231, 6.999, 3.769], [9.741, 7.405, 8.138], [2.082, 10.05, 1.877], [1.388, 9.91, 4.386], [0.739, 4.778, 3.993], [3.626, 6.101, 0.902], [8.003, 7.76, 0.957], [8.294, 0.517, 1.093], [3.062, 6.069, 6.202], [2.198, 6.724, 9.151], [8.032, 4.153, 7.732], [10.05, 9.016, 2.332], [7.184, 7.044, 9.023], [8.327, 8.561, 6.3], [6.265, 6.281, 1.039], [8.208, 10.192, 8.668], [8.819, 2.7, 2.684], [10.008, 7.627, 4.408], [5.095, 5.277, 5.297], [4.884, 2.547, 5.902], [3.943, 4.633, 7.819], [1.045, 1.911, 3.242]], "Si": [[8.268, 3.389, 9.179], [9.09, 0.661, 9.958], [1.551, 9.78, 6.173], [2.122, 0.761, 3.123], [5.013, 5.193, 1.346], [2.639, 7.383, 5.263], [5.038, 0.901, 2.658], [9.533, 5.19, 1.122], [4.71, 9.667, 6.099], [4.778, 9.601, 0.707], [0.849, 3.013, 10.068], [5.455, 2.331, 10.11], [0.903, 4.049, 5.552], [10.098, 9.216, 3.874]]}}, "structure_relaxed_by_dft": {"cubic_cell_side_angstrom": 10.235, "positions_angstrom": {"Al": [[10.159, 7.028, 6.331], [3.706, 7.559, 9.61], [6.365, 1.979, 5.039], [0.653, 6.46, 3.226], [7.424, 3.778, 2.96], [3.848, 0.365, 8.363], [2.213, 5.502, 7.821], [7.44, 6.762, 2.466], [8.154, 1.083, 2.714], [4.796, 6.687, 6.412], [1.767, 10.234, 0.213], [9.347, 1.355, 5.837], [9.656, 9.202, 8.049], [0.2, 3.358, 2.936], [5.331, 8.575, 3.834], [8.49, 5.989, 8.347], [3.981, 4.135, 6.144], [7.52, 9.279, 4.853], [9.747, 8.228, 0.841], [3.35, 1.854, 5.341], [8.291, 4.281, 5.978], [6.921, 0.962, 7.921], [3.554, 3.637, 9.204], [5.998, 8.204, 8.31], [1.827, 5.635, 0.355]], "B": [[5.884, 4.688, 4.31], [6.78, 7.4, 0.18], [7.701, 7.281, 6.217]], "N": [[2.397, 3.33, 5.735], [1.52, 8.109, 6.305], [6.9, 2.316, 9.241], [0.413, 6.584, 1.264], [6.47, 1.738, 3.163], [3.628, 1.317, 3.615], [0.186, 0.212, 6.85], [5.09, 1.06, 0.899], [8.899, 0.165, 4.269], [5.653, 4.741, 2.901], [8.544, 5.292, 2.511], [4.193, 8.172, 5.322], [5.867, 10.146, 4.979], [8.498, 6.127, 6.267], [5.626, 8.362, 10.153], [0.081, 9.612, 9.861], [8.755, 4.904, 9.877], [3.149, 0.283, 6.5], [3.341, 9.467, 9.778], [9.733, 3.136, 5.606], [6.993, 3.856, 4.769], [9.577, 2.291, 9.506], [0.62, 4.011, 1.256], [4.824, 3.85, 0.327], [5.488, 9.951, 7.677], [6.981, 7.818, 3.857], [1.8, 4.203, 9.227], [4.797, 9.41, 2.383]], "O": [[7.594, 1.508, 6.37], [0.787, 5.367, 6.632], [6.394, 7.386, 6.646], [4.247, 2.023, 8.854], [1.827, 1.731, 10.207], [4.475, 7.31, 8.046], [2.249, 6.991, 3.768], [9.737, 7.401, 8.132], [2.088, 10.035, 1.88], [1.385, 9.915, 4.385], [0.734, 4.776, 3.989], [3.62, 6.098, 0.897], [8.001, 7.765, 0.965], [8.3, 0.523, 1.089], [3.064, 6.069, 6.206], [2.195, 6.722, 9.15], [8.034, 4.159, 7.727], [10.046, 9.032, 2.323], [7.179, 7.036, 9.029], [8.34, 8.564, 6.296], [6.256, 6.288, 1.061], [8.212, 10.195, 8.665], [8.824, 2.701, 2.694], [10.023, 7.624, 4.397], [5.102, 5.28, 5.317], [4.884, 2.554, 5.893], [3.94, 4.634, 7.827], [1.048, 1.908, 3.24]], "Si": [[8.268, 3.396, 9.175], [9.1, 0.661, 9.956], [1.553, 9.781, 6.176], [2.128, 0.759, 3.117], [5.009, 5.192, 1.359], [2.645, 7.385, 5.266], [5.043, 0.901, 2.658], [9.523, 5.193, 1.125], [4.721, 9.673, 6.104], [4.772, 9.601, 0.711], [0.848, 3.016, 10.067], [5.454, 2.335, 10.114], [0.902, 4.049, 5.551], [10.097, 9.219, 3.866]]}}, "notes_on_the_results": {"known_limit": "Over the 6 cells of amorphous Al₆₀Si₃₂B₈ oxynitride with 50% N, 2 of the 20 B atoms have only two neighbours. The learned potential's fast quench often leaves such atoms, so boron's coordination here, and the properties that depend on it, needn't be a real glass's."}, "run_times": ["melt and quench on the learned potential PET-MAD-S 1.6 (with VASP's single points, to correct its pressure), 6 runs (98 to 100 atoms): 6,327 to 6,947 s each on 4 vCPUs (AMD EPYC).", "r²SCAN+rVV10 relaxation in VASP, 6 runs (98 to 100 atoms): 274 to 588 s each on 16 vCPUs (AMD EPYC).", "r²SCAN response to a field in VASP, 4 runs (98 to 100 atoms): 749 to 913 s each on 16 vCPUs (AMD EPYC).", "r²SCAN+rVV10 force constants in VASP, 4 runs (98 to 100 atoms): 453 to 572 s each on 16 vCPUs (AMD EPYC).", "r²SCAN+rVV10 elastic constants in VASP, 6 runs (98 to 100 atoms): 512 to 801 s each on 16 vCPUs (AMD EPYC, Intel Xeon).", "HSE06 levels in VASP, 4 runs (98 to 100 atoms): 100 to 166 s each on 16 vCPUs (AMD EPYC).", "r²SCAN optical spectrum in VASP, 4 runs (98 to 100 atoms): 390 to 600 s each on 16 vCPUs (AMD EPYC)."]}